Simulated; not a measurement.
{"formula": "BaHfS3", "space_group": "P4/mbm", "property": "spin–orbit splittings at the band edges", "method": {"name": "r²SCAN with spin–orbit coupling", "program": "dft", "known_error": "In our tests on 11 semiconductors with no atom heavier than tellurium, r²SCAN's split-off energies were typically 5% under the measured ones (in Carrier and Wei, arXiv:cond-mat/0403409), while its gaps are usually too narrow, and its spin splittings have had only one test against measurement (Sakano et al., arXiv:1205.3005)."}, "notes": ["The bands, and so the gap, were made self-consistent with spin–orbit coupling, with no atom moved.", "The crystal has an inversion, which with time reversal keeps every level twofold, so no band's spins are split.", "The remaining notes are on the crystal's structure and ground state.", "The gap in r²SCAN is typically 20 to 30% too narrow, by our tests."], "caution": "Some of these results are doubtful; see the notes after them.", "structure": {"cell": {"a": 6.971, "c": 5.08}, "sites": [["Ba", "2c", 0, 0.5, 0.5], ["Hf", "2a", 0, 0, 0], ["S", "2b", 0, 0, 0.5], ["S", "4g", 0.2019, 0.7019, 0]], "relaxed_in": "r²SCAN", "starting_structure": "a calculated one from the Alexandria database"}, "values": {"r²SCAN_gap_without_the_coupling_eV": 1.16, "r²SCAN_gap_with_the_coupling_eV": 1.07, "valence_top_at": "Z", "conduction_bottom_at": "Γ", "valence_spin_splitting_meV": 0, "valence_spin_splitting_coefficient_α_eV_Å": 0, "conduction_spin_splitting_meV": 0, "conduction_spin_splitting_coefficient_α_eV_Å": 0}, "ground_state": {"method": "r²SCAN", "program": "dft", "energy_above_hull_meV_per_atom": 11, "magnetic_order": "none"}, "notes_on_the_results": {"notes": ["Without the coupling, the conduction edge at Γ has three levels within 261 meV. With it, the second pair of levels there lies 97 meV higher than the first, and the third 376 meV higher. The closest fit to one threefold level has a split-off energy of 215 meV, with the reverse of the coupling's sign in p orbitals. That doesn't count as a value, since unrelated levels can fit an energy so far under their spread by chance.", "Without the coupling, the valence edge isn't a threefold level that lies clear of the other bands, so it gets no split-off energy.", "The remaining notes are on the crystal's structure and ground state.", "The crystal lies 11 meV per atom above another structure of this formula, one from the Materials Project in space group Pnma."]}, "run_times": {"this_property": ["r²SCAN+SOC single point with band energies (10 atoms, 48 k-points, with a search for the band edges over many further k-points): 8 s on 16 vCPUs (AMD EPYC)."]}}